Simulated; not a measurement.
{"material": "amorphous SiO₂/largely crystalline HfO₂ with an oxide layer of 50% Al and 50% Mg", "family": "dipole layers between amorphous silica and largely crystalline hafnia", "design": {"dopant": "Al", "codopant": "Mg", "share": 50}, "added_cations_1e14_per_cm2": {"Al": 3.63, "Mg": 3.63}, "method": "Learned potentials made this structure. NEP89 quenched the two films, and PET-MAD relaxed them, and then, with every mass set to 25 u, melted the middle of the stack at 5000 K, held it at 3200 K for 4.5 ps, cooled it to 1400 K in 9 ps and then to 100 K, and relaxed it. r²SCAN at 500 eV (PAW, Γ point, dipole correction) then relaxed it for up to 12 steps, towards 0.12 eV/Å. Atoms tagged 0 stayed where the potentials put them, and those tagged 2 moved as one body. The undoped stacks' and crystalline oxides' values were calculated beforehand in the DFT code, with the same PAW files. A threshold shift is the vacuum step of a blank, which is the same stack with a layer of HfO₂, less this stack's.", "check_against_measurements": "This method missed its check: for six elements, differences between mean shifts were 0.32 V off, where 0.25 was allowed and predicting no change gives 0.44. That supports a large change's direction, and not its size. The other quantities are unchecked. Measured with Al alone, in other stacks: +40 mV for each 10¹⁴/cm² (Suarez-Segovia et al., IEEE Electron Device Letters), and +0.12 V for 0.56 nm of its oxide (Zheng et al., IEEE Transactions on Electron Devices, 2022).", "limits": "There is no silicon channel, gate metal or fixed charge, and the layer was put at the interface by hand. The potentials have no explicit long-range electrostatics. PET-MAD's energies favour large dipoles more than r²SCAN's do, so it probably exaggerates differences between layers. The slab's free faces can set its gap. The melt's height is fixed by an assumed volume for each oxide, which the added thickness mostly repeats.", "note": "This is one small glass. Its step scatters from glass to glass by 0.6 to 1.2 V, depending on the layer, so only the mean of many is a prediction. A state's shares are as the DFT code divides it among the atoms, and another division would give other shares.", "zero_of_the_shifts": "The blank only adds HfO₂ to HfO₂, which should shift nothing, yet its vacuum step lies 0.26 ± 0.05 V from that of the stack with no layer, for an unknown cause. So the zero of these shifts is unsure by about that much, and those from the blank were mostly more negative than the measured ones.", "threshold_shift_of_all_cells_V": {"mean": -0.264, "standard_error": 0.083, "cells": 128, "mean_from_the_stack_with_no_layer": 0.0}, "r2SCAN": {"vacuum_step_hafnia_less_silica_eV": -3.255, "slab_gap_eV": 2.101, "highest_filled_state_shares": {"O": 0.94, "Si": 0.04, "Hf": 0.0, "Al": 0.0, "Mg": 0.01}, "lowest_empty_state_shares": {"O": 0.4, "Si": 0.0, "Hf": 0.6, "Al": 0.0, "Mg": 0.0}, "threshold_shift_V": 1.628, "largest_force_left_eV_per_angstrom": 0.74, "dopants": {"Al": {"effective_coordination_number": 3.93, "oxygen_bond_angstrom": 1.787, "share_of_its_oxygens_on_Si": 0.33, "share_of_its_oxygens_on_Hf": 0.8}, "Mg": {"effective_coordination_number": 4.06, "oxygen_bond_angstrom": 2.049, "share_of_its_oxygens_on_Si": 0.69, "share_of_its_oxygens_on_Hf": 0.38}}, "Si_O_Si_bridges": 40, "oxygens_on_one_Si": 16, "O_O_bonds": 0}, "structure_from_the_learned_potentials": {"cell_angstrom": [10.5, 10.5, 29.0], "elements": "O O O Si O Si Si Si O O O O O O Si O Si Si O O O O O O Si O Si O O Si Si Si O Si O O O Si Si O O O O O O O O Si O O O Si O Si O O O O O O Si O Si O Si O Si O Si O Si O O O O O O O Hf O O O O O O Hf Hf Hf O Hf O Hf O O Hf O O O O O O O O O O Hf O O Hf O O O O Hf O Hf Hf O O O O Hf O Hf O O Hf O O O Hf Hf O O Hf Hf Hf Hf O Hf Hf O O Hf Al O O Al O Mg Mg O O O Al O O Mg Al Mg O O", "tags": "101000111111111001111000110001010101111100111011101011100000001001110000112112112122122211111222121211211222112211112222212112211111212222212221111111111111111111", "positions_angstrom": [[6.218, 7.652, 11.639], [4.009, 0.845, 6.09], [1.368, 7.61, 12.971], [4.506, 9.771, 6.205], [3.148, 3.468, 6.557], [2.521, 4.906, 7.154], [3.167, 5.123, 10.135], [9.209, 2.959, 9.59], [4.82, 9.688, 12.639], [3.221, 3.568, 10.464], [9.964, 0.366, 11.558], [9.397, 8.733, 12.998], [3.194, 1.114, 14.102], [7.377, 10.04, 12.138], [7.396, 6.209, 16.261], [4.399, 2.02, 8.45], [7.486, 9.611, 6.396], [4.048, 2.194, 10.084], [4.68, 0.781, 16.101], [1.146, 10.114, 13.631], [8.807, 8.854, 10.304], [7.993, 0.663, 6.255], [10.472, 0.589, 6.64], [8.596, 8.468, 5.982], [6.017, 9.294, 11.661], [6.567, 5.179, 10.391], [9.773, 7.464, 6.538], [3.448, 8.718, 5.494], [9.188, 4.302, 8.667], [0.307, 8.752, 13.716], [3.411, 1.947, 7.152], [6.637, 3.716, 11.141], [0.634, 7.739, 5.648], [1.599, 1.171, 13.823], [2.069, 1.305, 7.811], [10.235, 5.645, 12.2], [2.706, 3.347, 16.042], [8.906, 9.728, 11.722], [1.274, 2.629, 16.294], [8.088, 3.098, 10.754], [2.666, 6.396, 6.446], [0.243, 10.16, 9.035], [0.61, 7.874, 10.547], [3.067, 1.053, 10.583], [0.477, 4.034, 16.537], [9.349, 5.873, 6.465], [5.745, 9.802, 10.138], [0.798, 6.644, 11.606], [1.813, 5.678, 10.801], [8.902, 1.745, 8.533], [5.521, 2.6, 10.749], [9.834, 4.478, 7.179], [4.243, 6.07, 10.87], [7.027, 4.054, 14.29], [0.118, 2.861, 10.326], [1.863, 9.152, 7.334], [10.144, 7.732, 8.115], [6.03, 9.548, 5.623], [9.42, 3.087, 6.374], [0.948, 4.583, 7.328], [9.185, 1.55, 6.933], [3.348, 5.159, 8.511], [5.739, 6.57, 10.526], [7.209, 9.273, 7.959], [2.166, 7.961, 6.22], [7.034, 5.678, 14.81], [10.179, 8.646, 9.472], [8.393, 3.306, 14.661], [1.078, 0.036, 7.695], [4.611, 9.432, 7.803], [5.838, 8.989, 8.757], [5.655, 7.423, 9.146], [8.034, 4.994, 17.144], [6.285, 9.262, 15.046], [1.733, 4.216, 23.454], [5.952, 0.663, 19.856], [1.168, 1.854, 17.729], [4.172, 0.707, 23.504], [9.872, 0.567, 18.107], [8.512, 0.231, 16.531], [1.768, 2.469, 21.497], [1.186, 2.229, 12.719], [1.732, 0.716, 23.45], [6.985, 7.71, 23.455], [6.106, 7.688, 19.734], [5.61, 4.21, 21.981], [0.362, 4.213, 21.978], [8.278, 5.959, 23.078], [5.825, 4.341, 19.557], [9.774, 4.496, 18.17], [0.82, 9.506, 17.739], [2.02, 6.008, 19.44], [6.452, 2.035, 17.75], [4.175, 4.209, 23.505], [5.609, 0.708, 21.982], [9.423, 0.712, 23.506], [0.672, 0.659, 19.853], [1.77, 9.461, 21.496], [9.107, 6.501, 18.767], [9.426, 4.211, 23.504], [0.969, 6.145, 17.619], [0.781, 7.737, 19.761], [9.741, 2.464, 21.688], [8.502, 0.75, 19.651], [0.612, 4.242, 19.695], [8.276, 9.459, 23.08], [9.746, 9.464, 21.691], [4.493, 2.459, 21.691], [4.491, 9.882, 14.556], [3.076, 4.257, 19.914], [7.02, 5.962, 21.495], [9.744, 5.961, 21.685], [3.338, 7.583, 19.521], [4.719, 7.814, 18.075], [8.967, 9.1, 18.537], [2.173, 2.347, 19.483], [8.275, 2.461, 23.081], [4.495, 9.458, 21.688], [7.021, 9.455, 21.497], [6.984, 4.213, 23.451], [1.734, 7.71, 23.448], [4.773, 0.802, 18.045], [1.771, 5.958, 21.492], [7.26, 5.875, 19.271], [8.293, 7.643, 16.338], [4.495, 5.959, 21.688], [0.359, 0.714, 21.981], [2.303, 5.768, 14.968], [6.249, 9.384, 17.753], [3.502, 5.567, 17.739], [2.087, 9.452, 19.359], [7.446, 2.44, 19.375], [9.426, 7.709, 23.501], [3.229, 0.669, 19.645], [0.362, 7.71, 21.976], [5.613, 7.708, 21.981], [3.026, 5.958, 23.077], [3.025, 2.46, 23.079], [4.175, 7.708, 23.505], [7.296, 9.597, 19.491], [3.026, 9.457, 23.079], [7.018, 2.459, 21.498], [6.982, 0.71, 23.451], [10.185, 7.822, 17.526], [4.31, 4.229, 18.668], [3.414, 8.383, 15.192], [5.915, 3.271, 15.18], [2.13, 5.064, 16.461], [3.659, 9.464, 17.92], [4.214, 2.456, 15.161], [0.086, 3.737, 12.107], [0.784, 1.586, 15.214], [3.858, 2.616, 18.221], [8.358, 4.23, 19.72], [7.438, 9.336, 16.278], [6.181, 6.517, 17.381], [0.479, 8.096, 15.24], [1.108, 1.24, 10.9], [2.128, 7.385, 14.655], [7.668, 2.229, 16.138], [6.607, 4.058, 12.724], [9.081, 2.537, 17.936]]}, "structure_after_r2SCAN": {"cell_angstrom": [10.5, 10.5, 29.0], "elements": "O O O Si O Si Si Si O O O O O O Si O Si Si O O O O O O Si O Si O O Si Si Si O Si O O O Si Si O O O O O O O O Si O O O Si O Si O O O O O O Si O Si O Si O Si O Si O Si O O O O O O O Hf O O O O O O Hf Hf Hf O Hf O Hf O O Hf O O O O O O O O O O Hf O O Hf O O O O Hf O Hf Hf O O O O Hf O Hf O O Hf O O O Hf Hf O O Hf Hf Hf Hf O Hf Hf O O Hf Al O O Al O Mg Mg O O O Al O O Mg Al Mg O O", "tags": "101000111111111001111000110001010101111100111011101011100000001001110000112112112122122211111222121211211222112211112222212112211111212222212221111111111111111111", "positions_angstrom": [[6.382, 7.496, 11.574], [4.009, 0.845, 6.09], [1.544, 7.477, 12.773], [4.506, 9.771, 6.205], [3.148, 3.468, 6.557], [2.521, 4.906, 7.154], [3.198, 5.077, 10.115], [9.231, 2.957, 9.584], [4.968, 9.406, 12.689], [3.261, 3.53, 10.466], [9.979, 0.404, 11.656], [9.576, 8.684, 12.999], [3.477, 0.922, 14.033], [7.457, 9.895, 12.279], [8.002, 6.164, 15.886], [4.399, 2.02, 8.45], [7.486, 9.611, 6.396], [4.044, 2.14, 10.072], [5.46, 0.755, 15.692], [1.437, 9.963, 13.452], [8.822, 8.912, 10.323], [7.993, 0.663, 6.255], [10.472, 0.589, 6.64], [8.596, 8.468, 5.982], [6.162, 9.123, 11.655], [6.517, 5.082, 10.188], [9.773, 7.464, 6.538], [3.448, 8.718, 5.494], [9.188, 4.302, 8.667], [0.559, 8.632, 13.539], [3.411, 1.947, 7.152], [6.615, 3.665, 10.994], [0.634, 7.739, 5.648], [1.883, 1.011, 13.693], [2.069, 1.305, 7.811], [10.285, 5.531, 12.194], [3.316, 3.187, 15.604], [8.989, 9.707, 11.766], [1.898, 2.522, 15.993], [8.076, 3.056, 10.714], [2.666, 6.396, 6.446], [0.243, 10.16, 9.035], [0.541, 7.818, 10.542], [3.086, 0.997, 10.602], [1.146, 3.947, 16.2], [9.349, 5.873, 6.465], [5.84, 9.743, 10.19], [0.793, 6.511, 11.49], [1.808, 5.65, 10.624], [8.902, 1.745, 8.533], [5.53, 2.501, 10.734], [9.834, 4.478, 7.179], [4.275, 6.017, 10.884], [7.402, 4.092, 13.929], [0.088, 2.839, 10.4], [1.863, 9.152, 7.334], [10.144, 7.732, 8.115], [6.03, 9.548, 5.623], [9.42, 3.087, 6.374], [0.948, 4.583, 7.328], [9.185, 1.55, 6.933], [3.348, 5.159, 8.511], [5.759, 6.49, 10.454], [7.209, 9.273, 7.959], [2.166, 7.961, 6.22], [7.472, 5.679, 14.461], [10.171, 8.646, 9.459], [8.837, 3.338, 13.955], [1.078, 0.036, 7.695], [4.611, 9.432, 7.803], [5.838, 8.989, 8.757], [5.655, 7.423, 9.146], [8.84, 4.965, 16.584], [6.333, 8.632, 15.28], [2.434, 4.184, 23.075], [6.658, 0.667, 19.497], [1.885, 1.819, 17.457], [4.873, 0.675, 23.125], [10.523, 0.53, 17.645], [8.992, 0.144, 16.083], [2.469, 2.437, 21.118], [1.352, 2.133, 12.728], [2.433, 0.684, 23.071], [7.686, 7.678, 23.076], [6.783, 7.686, 19.362], [6.31, 4.178, 21.602], [1.062, 4.181, 21.599], [8.979, 5.927, 22.699], [6.486, 4.298, 19.205], [10.423, 4.484, 17.796], [1.471, 9.46, 17.337], [2.702, 5.971, 19.015], [7.142, 2.026, 17.369], [4.876, 4.177, 23.126], [6.31, 0.676, 21.603], [10.123, 0.68, 23.127], [1.349, 0.583, 19.474], [2.471, 9.429, 21.117], [9.692, 6.474, 18.41], [10.126, 4.179, 23.125], [1.566, 6.089, 17.244], [1.475, 7.699, 19.407], [10.442, 2.432, 21.309], [9.209, 0.73, 19.239], [1.292, 4.233, 19.336], [8.977, 9.427, 22.701], [10.447, 9.432, 21.312], [5.194, 2.427, 21.312], [4.708, 9.68, 14.565], [3.787, 4.246, 19.555], [7.72, 5.929, 21.116], [10.445, 5.929, 21.306], [4.018, 7.562, 18.897], [5.416, 7.91, 17.45], [9.629, 9.098, 18.132], [2.904, 2.314, 19.135], [8.976, 2.429, 22.702], [5.195, 9.426, 21.309], [7.722, 9.423, 21.118], [7.685, 4.181, 23.072], [2.435, 7.678, 23.069], [5.484, 0.807, 17.676], [2.471, 5.926, 21.113], [7.873, 5.873, 18.952], [8.819, 7.623, 15.994], [5.196, 5.927, 21.309], [1.059, 0.682, 21.602], [2.822, 5.593, 14.51], [6.898, 9.453, 17.503], [4.065, 5.382, 17.289], [2.753, 9.433, 18.932], [8.145, 2.41, 18.978], [10.127, 7.677, 23.122], [3.938, 0.621, 19.294], [1.062, 7.678, 21.597], [6.314, 7.676, 21.602], [3.726, 5.926, 22.698], [3.725, 2.428, 22.7], [4.875, 7.676, 23.126], [8.005, 9.585, 19.151], [3.727, 9.425, 22.7], [7.719, 2.427, 21.119], [7.682, 0.678, 23.072], [10.788, 7.772, 17.168], [4.987, 4.199, 18.274], [3.592, 8.197, 15.172], [6.541, 3.212, 14.992], [2.771, 4.929, 16.035], [4.304, 9.556, 17.425], [4.82, 2.335, 14.693], [-0.14, 3.52, 12.327], [1.146, 1.38, 15.168], [4.544, 2.585, 17.845], [9.014, 4.203, 19.314], [7.902, 9.233, 15.941], [6.826, 6.371, 17.082], [0.836, 7.933, 15.034], [1.128, 1.257, 10.873], [2.455, 7.202, 14.344], [8.239, 2.169, 15.644], [6.562, 4.09, 12.56], [9.763, 2.494, 17.523]]}, "run_times": ["melt and quench of 2 cells with the learned potential PET-MAD, 64 runs (162 atoms): 2,383 to 5,736 s each on 4 vCPUs (AMD EPYC, Intel Xeon).", "r²SCAN relaxation, 128 runs (162 atoms): 90 to 1,083 s each on 16 vCPUs (AMD EPYC, Intel Xeon).", "HSE06 single point, 4 runs (162 atoms): 473 to 665 s each on 16 vCPUs (AMD EPYC, Intel Xeon)."]}